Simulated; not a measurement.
{"material": "amorphous SiO₂/largely crystalline HfO₂ with an oxide layer of 75% La and 25% B", "family": "dipole layers between amorphous silica and largely crystalline hafnia", "design": {"dopant": "B", "codopant": "La", "share": 75}, "added_cations_1e14_per_cm2": {"B": 1.81, "La": 5.44}, "method": "Learned potentials made this structure. NEP89 quenched the two films, and PET-MAD relaxed them, and then, with every mass set to 25 u, melted the middle of the stack at 5000 K, held it at 3200 K for 4.5 ps, cooled it to 1400 K in 9 ps and then to 100 K, and relaxed it. r²SCAN at 500 eV (PAW, Γ point, dipole correction) then relaxed it for up to 12 steps, towards 0.12 eV/Å. Atoms tagged 0 stayed where the potentials put them, and those tagged 2 moved as one body. The undoped stacks' and crystalline oxides' values were calculated beforehand in the DFT code, with the same PAW files. A threshold shift is the vacuum step of a blank, which is the same stack with a layer of HfO₂, less this stack's.", "check_against_measurements": "This method missed its check: for six elements, differences between mean shifts were 0.32 V off, where 0.25 was allowed and predicting no change gives 0.44. That supports a large change's direction, and not its size. The other quantities are unchecked.", "limits": "There is no silicon channel, gate metal or fixed charge, and the layer was put at the interface by hand. The potentials have no explicit long-range electrostatics. PET-MAD's energies favour large dipoles more than r²SCAN's do, so it probably exaggerates differences between layers. The slab's free faces can set its gap. The melt's height is fixed by an assumed volume for each oxide, which the added thickness mostly repeats.", "note": "This is one small glass. Its step scatters from glass to glass by 0.6 to 1.2 V, depending on the layer, so only the mean of many is a prediction. A state's shares are as the DFT code divides it among the atoms, and another division would give other shares.", "zero_of_the_shifts": "The blank only adds HfO₂ to HfO₂, which should shift nothing, yet its vacuum step lies 0.26 ± 0.05 V from that of the stack with no layer, for an unknown cause. So the zero of these shifts is unsure by about that much, and those from the blank were mostly more negative than the measured ones.", "threshold_shift_of_all_cells_V": {"mean": -0.609, "standard_error": 0.068, "cells": 127, "mean_from_the_stack_with_no_layer": -0.345}, "r2SCAN": {"vacuum_step_hafnia_less_silica_eV": -1.32, "slab_gap_eV": 4.183, "highest_filled_state_shares": {"Si": 0.0, "O": 0.95, "Hf": 0.03, "La": 0.02, "B": 0.0}, "lowest_empty_state_shares": {"Si": 0.0, "O": 0.41, "Hf": 0.53, "La": 0.06, "B": 0.0}, "threshold_shift_V": 0.053, "largest_force_left_eV_per_angstrom": 0.064, "dopants": {"B": {"effective_coordination_number": 2.96, "oxygen_bond_angstrom": 1.384, "share_of_its_oxygens_on_Si": 0.33, "share_of_its_oxygens_on_Hf": 0.33}, "La": {"effective_coordination_number": 5.78, "oxygen_bond_angstrom": 2.468, "share_of_its_oxygens_on_Si": 0.17, "share_of_its_oxygens_on_Hf": 0.86}}, "Si_O_Si_bridges": 42, "oxygens_on_one_Si": 12, "O_O_bonds": 0}, "structure_from_the_learned_potentials": {"cell_angstrom": [10.5, 10.5, 29.0], "elements": "Si O Si O O O O O O Si O O Si O O O Si O O O Si O O O Si O O O O O Si O Si Si Si Si Si Si O O O O O Si Si O O O Si O O Si O Si Si O O Si O Si O O O O Si O O O O O Si O O O O Hf O O O O Hf O O Hf O Hf Hf O O O O O Hf O Hf O Hf O Hf Hf Hf O Hf O Hf O Hf O Hf O O Hf O O Hf O Hf O O O O O O Hf Hf Hf Hf O O O O Hf O O O O O O O O O Hf O O O O La La O La O B O O La O La La O B O O O O", "tags": "11010110011110111000000011111010111100011100100100101001100110111001000112222112122212121111211211121212221122211211221112111221122222221111221211111111111111111111", "positions_angstrom": [[8.38, 3.82, 13.136], [1.728, 3.567, 14.581], [9.562, 9.841, 6.322], [0.29, 7.031, 11.451], [8.583, 8.67, 5.714], [1.27, 2.282, 12.234], [3.039, 0.434, 9.942], [3.155, 3.699, 7.877], [9.185, 4.072, 5.617], [4.606, 4.333, 10.548], [4.318, 8.994, 10.005], [0.956, 1.08, 14.465], [7.84, 7.78, 9.473], [2.905, 9.26, 7.61], [3.384, 0.697, 17.782], [7.638, 2.026, 10.138], [2.897, 9.418, 9.228], [1.441, 1.63, 7.313], [7.373, 2.01, 5.796], [2.531, 6.176, 7.327], [7.741, 3.559, 6.248], [5.068, 5.57, 7.607], [2.299, 7.861, 5.386], [6.284, 1.317, 8.068], [4.242, 10.371, 10.986], [1.384, 3.06, 9.659], [9.472, 7.615, 9.361], [5.538, 3.461, 9.543], [8.025, 0.392, 12.21], [8.574, 0.166, 7.339], [8.544, 9.465, 11.681], [7.752, 3.458, 7.904], [3.531, 10.017, 16.68], [6.779, 2.621, 8.913], [7.055, 1.495, 11.552], [0.744, 2.524, 13.768], [7.122, 0.737, 6.812], [2.515, 6.272, 5.709], [0.587, 4.054, 7.332], [3.571, 9.948, 12.396], [5.55, 0.837, 11.287], [3.688, 5.44, 9.75], [2.121, 0.061, 5.408], [1.067, 1.28, 5.744], [0.033, 5.669, 12.266], [4.037, 5.784, 5.232], [10.129, 0.573, 5.409], [1.579, 8.576, 9.707], [3.575, 5.255, 8.161], [0.416, 9.106, 6.834], [1.286, 4.763, 11.78], [7.108, 8.424, 6.413], [9.126, 4.834, 12.051], [5.492, 5.781, 6.046], [1.964, 9.177, 6.283], [7.575, 9.057, 10.435], [8.557, 8.395, 12.874], [1.657, 3.068, 8.049], [7.347, 8.009, 7.972], [1.861, 3.361, 11.185], [7.018, 6.522, 10.14], [6.373, 9.893, 6.253], [6.11, 7.32, 12.251], [3.505, 3.399, 11.29], [0.145, 8.199, 10.35], [0.985, 2.749, 5.034], [1.237, 5.369, 5.161], [4.495, 8.813, 17.086], [6.233, 7.219, 5.78], [6.572, 4.59, 5.72], [0.334, 4.105, 5.732], [7.244, 2.794, 12.528], [2.033, 9.103, 19.09], [2.393, 8.194, 22.145], [0.63, 3.26, 23.96], [4.142, 7.08, 22.432], [5.887, 5.674, 21.946], [3.858, 1.933, 20.342], [0.377, 4.233, 19.714], [7.646, 0.454, 23.897], [6.134, 10.16, 19.972], [4.138, 3.264, 23.958], [0.636, 0.451, 23.903], [4.135, 1.829, 22.433], [0.438, 7.048, 20.183], [0.642, 7.077, 22.438], [9.448, 5.677, 19.869], [7.634, 3.263, 23.956], [0.192, 7.421, 16.256], [9.197, 6.86, 18.21], [4.173, 9.64, 20.122], [2.366, 3.549, 17.884], [9.384, 4.413, 23.533], [0.728, 1.366, 20.071], [9.555, 7.933, 14.502], [2.38, 0.417, 21.948], [9.334, 0.585, 19.642], [2.357, 6.78, 17.915], [0.313, 10.392, 15.977], [2.384, 4.412, 23.533], [2.636, 0.484, 19.752], [5.886, 2.945, 22.138], [0.615, 7.859, 18.272], [4.134, 5.704, 23.899], [0.632, 1.827, 22.431], [4.148, 8.512, 23.96], [2.719, 9.283, 14.033], [10.068, 9.742, 18.072], [5.887, 4.414, 23.527], [7.641, 8.513, 23.958], [5.892, 8.197, 22.137], [3.798, 8.024, 18.843], [5.393, 4.027, 19.512], [9.385, 5.673, 21.952], [6.131, 5.947, 19.594], [0.915, 1.491, 16.992], [9.395, 9.665, 23.529], [9.395, 8.195, 22.145], [7.785, 7.204, 15.492], [6.146, 0.823, 18.389], [7.576, 1.603, 20.37], [0.646, 8.51, 23.965], [8.033, 9.564, 19.709], [6.788, 2.744, 18.777], [0.331, 3.068, 18.045], [7.637, 1.829, 22.427], [5.894, 9.662, 23.528], [7.732, 6.734, 20.426], [9.008, 9.648, 15.578], [5.889, 0.42, 21.946], [7.633, 5.706, 23.905], [7.642, 7.08, 22.432], [4.138, 0.454, 23.902], [2.383, 2.941, 22.148], [9.39, 0.42, 21.942], [2.378, 5.669, 21.95], [5.942, 8.117, 19.067], [8.953, 2.072, 18.292], [4.187, 6.516, 20.172], [6.124, 3.538, 16.917], [0.636, 5.702, 23.91], [2.393, 9.662, 23.534], [7.893, 4.548, 18.957], [9.384, 2.947, 22.14], [7.578, 4.71, 14.23], [4.355, 4.801, 15.887], [3.224, 2.499, 16.061], [8.327, 5.108, 16.46], [10.058, 9.534, 11.068], [7.788, 8.696, 17.437], [3.858, 0.168, 15.216], [6.243, 6.414, 11.275], [5.555, 5.187, 11.549], [0.046, 6.127, 13.847], [2.967, 4.319, 19.939], [0.749, 9.023, 14.114], [1.829, 5.876, 15.639], [5.731, 6.538, 14.234], [5.848, 5.86, 17.456], [5.383, 4.719, 16.793], [2.06, 9.377, 16.302], [3.457, 7.507, 14.37], [10.43, 4.443, 16.739], [9.66, 2.996, 13.805]]}, "structure_after_r2SCAN": {"cell_angstrom": [10.5, 10.5, 29.0], "elements": "Si O Si O O O O O O Si O O Si O O O Si O O O Si O O O Si O O O O O Si O Si Si Si Si Si Si O O O O O Si Si O O O Si O O Si O Si Si O O Si O Si O O O O Si O O O O O Si O O O O Hf O O O O Hf O O Hf O Hf Hf O O O O O Hf O Hf O Hf O Hf Hf Hf O Hf O Hf O Hf O Hf O O Hf O O Hf O Hf O O O O O O Hf Hf Hf Hf O O O O Hf O O O O O O O O O Hf O O O O La La O La O B O O La O La La O B O O O O", "tags": "11010110011110111000000011111010111100011100100100101001100110111001000112222112122212121111211211121212221122211211221112111221122222221111221211111111111111111111", "positions_angstrom": [[8.506, 3.631, 13.101], [1.937, 3.322, 14.494], [9.562, 9.841, 6.322], [0.292, 6.853, 11.364], [8.583, 8.67, 5.714], [1.34, 2.115, 12.169], [3.089, 0.305, 9.989], [3.155, 3.699, 7.877], [9.185, 4.072, 5.617], [4.636, 4.284, 10.533], [4.407, 8.884, 9.918], [1.053, 0.88, 14.414], [7.891, 7.687, 9.439], [2.905, 9.26, 7.61], [3.804, 0.36, 17.696], [7.693, 1.98, 10.108], [2.947, 9.319, 9.228], [1.441, 1.63, 7.313], [7.373, 2.01, 5.796], [2.531, 6.176, 7.327], [7.741, 3.559, 6.248], [5.068, 5.57, 7.607], [2.299, 7.861, 5.386], [6.284, 1.317, 8.068], [4.354, 10.225, 10.944], [1.407, 2.992, 9.648], [9.52, 7.513, 9.276], [5.563, 3.425, 9.525], [8.145, 0.287, 12.143], [8.574, 0.166, 7.339], [8.659, 9.346, 11.655], [7.752, 3.458, 7.904], [3.904, 9.694, 16.584], [6.808, 2.6, 8.915], [7.145, 1.373, 11.506], [0.877, 2.324, 13.727], [7.122, 0.737, 6.812], [2.515, 6.272, 5.709], [0.587, 4.054, 7.332], [3.762, 9.733, 12.358], [5.644, 0.716, 11.235], [3.708, 5.4, 9.756], [2.121, 0.061, 5.408], [1.067, 1.28, 5.744], [0.096, 5.497, 12.204], [4.037, 5.784, 5.232], [10.129, 0.573, 5.409], [1.668, 8.407, 9.691], [3.575, 5.255, 8.161], [0.416, 9.106, 6.834], [1.381, 4.63, 11.765], [7.108, 8.424, 6.413], [9.209, 4.636, 11.987], [5.492, 5.781, 6.046], [1.964, 9.177, 6.283], [7.652, 8.932, 10.444], [8.728, 8.309, 12.872], [1.657, 3.068, 8.049], [7.347, 8.009, 7.972], [1.931, 3.228, 11.165], [7.078, 6.414, 10.088], [6.373, 9.893, 6.253], [6.315, 7.18, 12.27], [3.57, 3.306, 11.271], [0.205, 8.049, 10.281], [0.985, 2.749, 5.034], [1.237, 5.369, 5.161], [4.839, 8.452, 16.96], [6.233, 7.219, 5.78], [6.572, 4.59, 5.72], [0.334, 4.105, 5.732], [7.334, 2.638, 12.526], [2.438, 8.739, 18.977], [2.831, 7.779, 22.062], [1.068, 2.845, 23.877], [4.58, 6.665, 22.349], [6.326, 5.258, 21.863], [4.331, 1.494, 20.26], [0.78, 3.849, 19.658], [8.084, 0.038, 23.814], [6.542, 9.773, 19.901], [4.576, 2.849, 23.876], [1.074, 0.036, 23.82], [4.574, 1.414, 22.351], [0.85, 6.668, 20.089], [1.08, 6.662, 22.356], [9.855, 5.314, 19.778], [8.072, 2.848, 23.873], [0.486, 7.192, 16.168], [9.566, 6.535, 18.148], [4.582, 9.222, 20.02], [2.755, 3.206, 17.801], [9.822, 3.998, 23.45], [1.155, 0.964, 20.011], [9.78, 7.756, 14.434], [2.818, 0.002, 21.866], [9.744, 0.206, 19.587], [2.701, 6.45, 17.773], [0.634, 10.114, 15.931], [2.822, 3.997, 23.451], [3.057, 0.085, 19.665], [6.324, 2.53, 22.056], [0.975, 7.525, 18.183], [4.572, 5.289, 23.817], [1.07, 1.412, 22.348], [4.586, 8.097, 23.877], [2.984, 8.966, 13.982], [10.45, 9.425, 18.017], [6.325, 3.999, 23.445], [8.08, 8.098, 23.875], [6.33, 7.782, 22.054], [4.194, 7.626, 18.724], [5.855, 3.605, 19.431], [9.823, 5.258, 21.87], [6.55, 5.532, 19.48], [1.35, 1.17, 16.934], [9.833, 9.25, 23.446], [9.834, 7.78, 22.062], [8.075, 6.984, 15.455], [6.668, 0.35, 18.254], [7.974, 1.235, 20.283], [1.085, 8.095, 23.883], [8.442, 9.18, 19.722], [7.237, 2.336, 18.636], [0.722, 2.744, 17.978], [8.075, 1.414, 22.344], [6.333, 9.247, 23.446], [8.136, 6.308, 20.351], [9.299, 9.44, 15.552], [6.327, 0.005, 21.863], [8.071, 5.29, 23.822], [8.08, 6.665, 22.35], [4.577, 0.038, 23.819], [2.821, 2.526, 22.065], [9.828, 0.005, 21.859], [2.816, 5.254, 21.867], [6.34, 7.715, 18.948], [9.375, 1.698, 18.22], [4.594, 6.101, 20.048], [6.472, 3.116, 16.814], [1.074, 5.287, 23.827], [2.831, 9.247, 23.451], [8.317, 4.179, 18.803], [9.822, 2.532, 22.057], [7.728, 4.519, 14.206], [4.71, 4.396, 15.761], [3.515, 2.163, 15.908], [8.706, 4.871, 16.372], [10.153, 9.399, 10.996], [8.114, 8.446, 17.373], [4.205, -0.152, 15.114], [6.35, 6.307, 11.259], [5.605, 5.115, 11.533], [0.144, 5.923, 13.786], [3.405, 3.903, 19.851], [1.016, 8.801, 14.051], [2.104, 5.587, 15.533], [5.971, 6.293, 14.24], [6.188, 5.439, 17.343], [5.745, 4.294, 16.668], [2.411, 9.101, 16.191], [3.65, 7.161, 14.28], [10.794, 4.142, 16.705], [9.8, 2.846, 13.791]]}, "run_times": ["melt and quench of 2 cells with the learned potential PET-MAD, 64 runs (164 atoms): 2,073 to 5,187 s each on 4 vCPUs (AMD EPYC, Intel Xeon).", "r²SCAN relaxation, 127 runs (164 atoms): 141 to 1,256 s each on 16 vCPUs (AMD EPYC, Intel Xeon).", "HSE06 single point, 4 runs (164 atoms): 614 to 1,033 s each on 16 vCPUs (Intel Xeon)."]}